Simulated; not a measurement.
{"formula": "MoCr2Pd9", "space_group": "P4/mmm", "property": "Bader charges", "method": {"name": "r²SCAN, with Bader's analysis of the density", "program": "our DFT code", "known_error": "In our tests on over 100 crystals, our DFT code's and VASP's mean charges of an element differed by 0.01 e in the median, and by about 0.3 e at most, in perchlorates, where our DFT code's match a calculation with all the electrons."}, "notes": ["Sites are numbered by element in the order of the structure's list, and are given only where an element's atoms differ by 0.05 e or more.", "A Bader charge is not an oxidation state: in a salt it's usually smaller, and in an alloy it also counts how the atoms share the space.", "Our own script averages the atoms' charges, and gives any maximum of the density on a bond between two like atoms of a non-metal or metalloid to those atoms.", "Electrons between the atoms, as in an electride, count as an atom's unless the density has a maximum there.", "The remaining notes are on the crystal's structure and ground state.", "r²SCAN puts the magnetic metals Cr, Fe and Co too low in energy beside many of their compounds, so one that has been made can seem unstable, most of all where that element is among its competing phases.", "r²SCAN can give a metal moments that are too large, or that the real one lacks, and can choose the wrong order."], "structure": {"cell": {"a": 3.895, "c": 11.756}, "sites": [["Mo", "1a", 0, 0, 0], ["Cr", "2g", 0, 0, 0.3382], ["Pd", "1c", 0.5, 0.5, 0], ["Pd", "2e", 0, 0.5, 0.5], ["Pd", "2h", 0.5, 0.5, 0.3314], ["Pd", "4i", 0, 0.5, 0.1628]], "relaxed_in": "r²SCAN", "starting_structure": "a calculated one from the Alexandria database"}, "values": {"mean_charges_e": {"Mo": 1.06, "Cr": 0.99, "Pd": -0.34}, "charges_of_unlike_sites_e": {"Pd1": -0.3, "Pd2": -0.36, "Pd3": -0.37, "Pd4": -0.32}, "mean_basin_volumes_Å3": {"Mo": 13.3, "Cr": 11.0, "Pd": 15.9}}, "ground_state": {"method": "r²SCAN", "program": "our DFT code", "energy_above_hull_meV_per_atom": 22, "magnetic_order": "antiferromagnetic"}, "run_times": {"this_property": ["Our DFT code, r²SCAN single point with Bader charges (24 atoms, 243 k-points, spin-polarised): 68 s on 16 vCPUs (AMD EPYC)."]}}